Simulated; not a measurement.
{"formula": "C20H18N2O8", "space_group": "P-1", "property": "refractive index and optical absorption", "method": {"name": "r²SCAN+rVV10 by independent particles, moved to HSE06's gap, without excitons, local fields, phonons or spin–orbit coupling", "program": "dft", "known_error": "In our tests on three crystals of molecules or rare-gas atoms the refractive index was 6 to 9% too high, partly because their relaxed cells are denser than the measured ones."}, "notes": ["Local fields, which are strong in a molecule or a molecular ion, would lower the index most along its bonds, and can halve the birefringence, though they hardly changed a carbonate's.", "The onsets rest on HSE06's gap, which is too narrow in such crystals, and leave out excitons, which lower a real edge and so take back much of that error, or reverse it. In our two tests, that gap lay 0.3 and 0.4 eV above the measured edge of absorption.", "Coordinates of k are in the reciprocal axes of the conventional cell.", "The remaining notes are on the crystal's structure and ground state.", "In a crystal of molecules, the gap in r²SCAN+rVV10 was typically 35 to 45% narrower than by G₀W₀ in our tests."], "values": {"refractive_index_at_long_wavelengths": 1.83, "electronic_permittivity": 3.43, "refractive_index_at_589_nm": 1.92, "refractive_index_at_589_nm_by_polarisation": {"at 31° from a": 1.51, "at 16° from b": 1.89, "at 18° from c": 2.38}, "birefringence_at_long_wavelengths": 0.678, "birefringence_at_589_nm": 0.871, "abbe_number": 9.6, "onset_of_direct_absorption_at_1_per_μm_eV": 3.34, "onset_above_band_gap_eV": 0.14, "onset_of_direct_absorption_at_10_per_μm_eV": 3.38, "direct_absorption_at_589_nm_per_μm": 0, "efficiency_of_an_ideal_solar_cell_0.5_μm_thick_by_direct_absorption_percent": 1.8}, "structure": {"cell": {"a": 3.676, "b": 9.808, "c": 12.531, "alpha": 76.22, "beta": 86.28, "gamma": 78.24}, "sites": [["C", "2i", -0.004, 0.0991, 0.1165], ["C", "2i", 0.0604, 0.0039, 0.9482], ["C", "2i", 0.0996, 0.4305, 0.3639], ["C", "2i", 0.1152, 0.3406, 0.2933], ["C", "2i", 0.1959, 0.5634, 0.3236], ["C", "2i", 0.3073, 0.6016, 0.2145], ["C", "2i", 0.328, 0.5069, 0.1463], ["C", "2i", 0.4409, 0.0086, 0.5498], ["C", "2i", 0.4646, 0.5441, 0.0347], ["C", "2i", 0.4932, 0.8684, 0.4095], ["H", "2i", 0.0093, 0.3951, 0.4478], ["H", "2i", 0.0363, 0.2369, 0.3163], ["H", "2i", 0.2068, 0.0884, 0.9078], ["H", "2i", 0.1911, 0.6378, 0.3756], ["H", "2i", 0.2105, 0.3043, 0.1382], ["H", "2i", 0.275, 0.0496, 0.7303], ["H", "2i", 0.2943, 0.9324, 0.603], ["H", "2i", 0.3865, 0.7042, 0.1817], ["H", "2i", 0.5169, 0.652, 0.0105], ["O", "2i", 0.1117, 0.9217, 0.7839], ["O", "2i", 0.1484, 0.2022, 0.069], ["O", "2i", 0.3377, 0.7765, 0.4664], ["O", "2i", 0.3892, 0.1372, 0.6913], ["N", "2i", 0.2267, 0.379, 0.1886]], "relaxed_in": "r²SCAN+rVV10", "starting_structure": "a measured one from the Crystallography Open Database"}, "ground_state": {"method": "r²SCAN+rVV10", "program": "dft", "energy_above_hull_meV_per_atom": 218, "magnetic_order": "none"}, "notes_on_the_results": {"notes": ["Every transition is moved up by 0.75 eV, which makes the least direct gap 3.34 eV, as in HSE06. The band gap in HSE06 is 3.20 eV, and without phonons nothing is absorbed between the two.", "The transition across r²SCAN+rVV10's least direct gap, at a point near k = (0.5, 0.42, 0.33), is weak: its Kane energy 2|p|²/m is 0.45 eV, as a mean over polarisations. The first transition at that point whose mean Kane energy is 1 eV or more lies 0.11 eV higher. But absorption is strong just above that gap, so the transition across the least direct gap doesn't describe the edge.", "Some polarisation reaches 1 per μm at 3.34 eV, and at 3.43 eV all of them do, a spread of 0.08 eV. The first polarisation lies at 12° from c and the last nearly perpendicular to the ac plane, 87° apart.", "Up to 10 eV, the mean ε₂, smoothed by 0.1 eV, has 7 peaks, of which the lowest in energy and the most prominent are 8.1 at 3.5 eV, 3.6 at 5.0 eV, 2.8 at 5.5 eV and 1.8 at 9.6 eV.", "The mean indices, the absorption, its onsets and the efficiency are from n and k averaged over the three principal polarisations, whose permittivities are the eigenvalues of the complex tensor. The electronic permittivity is the mean of those eigenvalues in the static limit, and so needn't be the mean index squared.", "At photon energies where a polarisation has a negative ε₁ and an ε₂ under 0.05, it reflects light and hardly absorbs it, so its k counts as zero in the absorption, the onsets and the efficiency.", "The remaining notes are on the crystal's structure and ground state.", "Its volume ends 8% smaller than in the measured structure from which it began. The calculation leaves out thermal and zero-point expansion."]}, "run_times": {"this_property": ["HSE06 single point with band energies (48 atoms, 24 k-points, bands at 6 k-points): 45 s on 32 vCPUs (Intel Xeon).", "r²SCAN+rVV10 single point with independent-particle optics (48 atoms, 42 k-points, 187 bands, k·p interpolation between the k-points): 43 s on 16 vCPUs (Intel Xeon).", "r²SCAN+rVV10 single point with independent-particle optics (48 atoms, 42 k-points, 1 k-point for the optics, 66 empty bands): 18 s on 16 vCPUs (Intel Xeon).", "Together these used 40 vCPU-minutes."]}}